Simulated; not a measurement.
{"formula": "Ti2O3", "space_group": "R-3c", "property": "sound speeds, the Debye temperature, and rough estimates of the thermal conductivity", "method": {"name": "Christoffel's equation for sound, starting from the crystal as relaxed in PBEsol", "program": "dft", "run_in": "PBEsol", "by_quantity": ["Debye temperature, longitudinal speed of sound, transverse speed of sound: PBEsol, from the elastic constants"], "in_general": "The elastic constants, from strained cells in the ground state's own method, give the speeds and the Debye temperature. Cahill's model gives the conductivity of a glass, and Slack's formula a rough one for the crystal, with no scattering calculated and the anharmonicity guessed from Poisson's ratio. In our test on 51 measured crystals, with r²SCAN's elastic constants, Slack's was typically off by a factor of 2.6, either way. The ground state's own program gives the stresses. Our own scripts fit the elastic constants to them, and apply the published formulas."}, "structure": {"cell": {"a": 5.041, "c": 13.866}, "sites": [["Ti", "12c", 0, 0, 0.1547], ["O", "18e", 0.3118, 0, 0.25]], "relaxed_in": "PBEsol", "starting_structure": "a measured one from the Crystallography Open Database"}, "values": {"longitudinal_sound_speed_of_a_polycrystal_in_km/s": 8.65, "shear_sound_speed_of_a_polycrystal_in_km/s": 4.36, "Debye_mean_of_the_sound_speeds_in_km/s": 4.88, "highest_sound_speed_in_any_direction_in_km/s": 8.83, "lowest_sound_speed_in_any_direction_in_km/s": 4.19, "acoustic_impedance_of_a_polycrystal_in_MRayl": 40.6, "Debye_temperature_from_the_elastic_constants_in_K": 671, "least_lattice_thermal_conductivity_at_300_K_by_Cahill's_model_in_W/(m_K)": 1.47, "lattice_thermal_conductivity_at_300_K_by_Slack's_formula_in_W/(m_K)": null}, "notes_on_the_results": {"notes": ["Sound, from the elastic constants by the DFT code's PBEsol: in a polycrystal 8.65 km/s lengthwise and 4.36 in shear, from a bulk modulus of 232 GPa, a shear modulus of 89.1 GPa and a density of 4.69 g/cm³. Its acoustic impedance is 40.6 MRayl.", "The three waves' speeds in km/s are 8.67, 4.61 and 4.19 along a; 8.40, 4.52 and 4.52 along c. Over all directions they range from 4.19 to 8.83.", "Debye temperature: 671 K, from a mean speed of 4.88 km/s, which is over the single crystal's directions and weights the slowest waves most.", "Cahill's model gives 1.47 W/(m K) at 300 K for the conductivity that its lattice would have as a glass, which is roughly the least that it could have.", "In PBEsol it is a metal, whose electrons carry and scatter heat, so Slack's estimate is left out."]}, "run_times": {"this_calculation": ["PBEsol relaxation in a fixed cell for the elastic constants, 4 runs (10 atoms, 14×14×14 k-mesh, 5 steps): 52 s to 1.7 min each on 16 vCPUs, summing to 5.2 min."]}}